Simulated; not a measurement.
{"material": "amorphous Sb₂₀Si₁₃Te₃₅Se₃₂", "nominal_atomic_percent": {"Sb": 20.0, "Se": 32.0, "Si": 13.0, "Te": 35.0}, "how_its_cells_were_made": "A learned potential (a NEP) cooled 6 melts of about 100 atoms (starting temperature 1200 K) at 0.7 K/ps, under 0.3 GPa, and another, PET-MAD, annealed them. VASP, in r²SCAN+rVV10 without spin, then relaxed each glass's atoms and volume at 0 K. The melts were cooled under a load, which was chosen to bring six trial glasses near their measured densities. So fast a quench leaves more disorder than a real glass has, and the composition may really crystallise or unmix.", "cell": "Number 3 of 6. One cell's values scatter about the glass's.", "atoms_in_the_cell": {"Sb": 20, "Se": 32, "Si": 13, "Te": 35}, "structure": {"method": "A learned potential's quench, last relaxed in r²SCAN+rVV10 by our DFT code.", "cubic_cell_side_angstrom": 14.883, "positions_angstrom": {"Sb": [[8.5, 2.43, 11.97], [9.41, 8.08, 5.57], [4.16, 7.17, 0.39], [2.46, 14.6, 10.79], [1.44, 6.22, 6.74], [6.58, 13.5, 11.91], [2.43, 2.2, 7.67], [14.75, 11.4, 10.44], [14.36, 6.96, 10.08], [10.86, 11.61, 13.39], [6.46, 7.73, 3.7], [7.52, 11.25, 0.72], [11.92, 2.63, 10.25], [2.76, 8.81, 4.44], [3.28, 13.91, 14.62], [7.75, 9.2, 12.09], [14.44, 7.01, 2.75], [5.91, 4.76, 12.44], [7.23, 4.36, 1.23], [5.9, 0.49, 8.38]], "Se": [[4.99, 2.17, 3.13], [9.63, 13.63, 7.14], [9.8, 2.69, 4.46], [6.6, 12.01, 7.1], [14.22, 1.27, 10.32], [7.23, 14.58, 4.23], [3.22, 7.01, 8.49], [0.44, 1.66, 3.91], [12.55, 2.94, 1.58], [13.15, 4.5, 4.66], [10.92, 1.51, 12.39], [12.47, 11.14, 2.26], [10.08, 5.65, 2.65], [6.1, 8.13, 6.47], [1.02, 4.89, 2.12], [9.96, 5.68, 6.44], [11.89, 8.38, 4.64], [12.37, 12.74, 9.9], [12.89, 0.4, 7.1], [14.86, 4.88, 8.37], [11.56, 14.4, 3.89], [12.56, 11.56, 6.11], [0.85, 13.31, 8.62], [3.24, 10.7, 7.24], [13.98, 14.19, 1.18], [5.45, 13.65, 1.37], [6.77, 5.15, 4.52], [2.13, 1.3, 0.51], [6.63, 7.67, 0.85], [6.81, 2.43, 6.64], [9.04, 3.7, 9.79], [4.02, 6.76, 3.36]], "Si": [[0.95, 0.29, 2.15], [6.45, 0.61, 2.27], [8.79, 11.55, 6.59], [13.69, 14.34, 9.04], [14.33, 3.49, 2.97], [11.38, 3.87, 3.3], [5.33, 10.23, 6.34], [11.55, 10.57, 4.26], [5.73, 1.22, 5.09], [13.31, 13.13, 3.07], [11.66, 13.67, 6.06], [2.38, 9.1, 8.76], [9.0, 4.84, 4.56]], "Te": [[0.28, 12.59, 4.73], [1.84, 5.95, 12.8], [4.51, 2.62, 9.61], [12.83, 9.26, 11.87], [12.95, 4.72, 11.93], [4.63, 0.68, 12.73], [4.69, 3.98, 0.03], [4.33, 7.21, 12.17], [8.19, 0.19, 10.12], [14.76, 8.83, 13.8], [8.18, 1.71, 0.81], [8.96, 13.42, 14.57], [7.7, 6.17, 9.83], [9.07, 11.16, 4.09], [14.6, 3.19, 13.54], [3.1, 4.13, 5.82], [2.44, 9.88, 11.12], [8.45, 5.22, 13.65], [5.61, 10.9, 13.47], [4.55, 12.82, 9.95], [6.3, 8.84, 9.77], [9.99, 7.2, 11.08], [9.78, 9.62, 7.89], [9.68, 9.51, 14.84], [14.83, 9.12, 8.02], [3.64, 0.11, 6.16], [1.14, 9.38, 2.16], [4.82, 10.66, 3.86], [12.94, 7.29, 0.4], [2.4, 13.35, 3.05], [0.84, 13.19, 12.64], [1.96, 3.27, 11.93], [11.81, 6.5, 8.99], [3.38, 10.0, 0.25], [9.19, 11.37, 11.08]]}}, "density": {"method": "The volume that VASP's r²SCAN+rVV10 gave after the learned potential's quench.", "known_error": "It was about 4% under the measured density in 32 chalcogenide glasses and films.", "g_per_cm3": 4.93}, "thermal_conductivity": {"method": "Calculated by the harmonic theory of Allen and Feldman, in r²SCAN+rVV10 without spin, by our plane-wave PAW DFT code. That relaxed the cell's atoms again at its volume, to 0.003 eV/Å, and found its force constants by perturbation theory, at 300 eV and Γ. They were interpolated to 4×4×4 wavevectors, with the long-ranged forces of the Born charges. A mode's diffusivity sums its couplings to the others by the heat flux, and we gave that sum's delta function a Gaussian's standard deviation of 0.34 meV, which is four spacings of the lower half of the modes. The modes have Bose–Einstein statistics, and the structure is frozen at every temperature. Anharmonicity, the long free paths of sound waves, any electrons' heat and a film's interfaces are left out.", "known_error": "It usually reads low, and it failed its check on changes. For about 35 chalcogenide glasses and films at room temperature, it gave a median of about 0.75 of the measured value, and 0.6 to 1.15 for eight in ten. Most bulk selenides read about 0.7, as did Ge₂Sb₂Te₅, the best-measured film, while one laboratory's films and two Te-rich glasses mostly read high. It followed the changes among bulk Ge–Ga–Se glasses, but among like tellurides it did worse than assuming none. Other temperatures are unchecked, and many such glasses soften or crystallise below 600 K.", "at_300_k_w_per_m_k": 0.14, "along_x_y_and_z_at_300_k_w_per_m_k": [0.157, 0.135, 0.129], "by_temperature_w_per_m_k": {"100 K": 0.129, "150 K": 0.135, "200 K": 0.138, "250 K": 0.14, "300 K": 0.14, "400 K": 0.141, "500 K": 0.142, "600 K": 0.142}}, "dielectric_response": {"method": "Perturbation theory in r²SCAN+rVV10 by our DFT code, on one shifted k-point, with the ions' part from the harmonic modes at Γ. One soft mode can dominate that part in a cell.", "known_error": "These weren't checked against measurements, and defect levels in a quenched cell's gap can inflate them. In 99 chalcogenide cells the electronic constant was a median 6% above that of a method in VASP, and the static one 9%. In this cell, the program warned that the k-points may be too few for this response.", "electronic_dielectric_constant": 11.2, "static_dielectric_constant": 27.8, "mean_born_charges_e": {"Sb": 3.06, "Se": -1.86, "Si": 2.53, "Te": -0.99}}, "run_times": ["r²SCAN+rVV10 relaxation, perturbation theory with a field and Allen–Feldman sums in our DFT code (100 atoms): 1,094 s on 16 vCPUs (AMD EPYC)."]}